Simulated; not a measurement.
{"formula": "Sr3Sb5", "space_group": "P-1", "property": "Mössbauer parameters", "of": {"nucleus": "121Sb"}, "method": {"name": "r²SCAN+rVV10", "program": "dft", "known_error": "In our tests its isomer shifts missed 16 measured ones by 0.5 mm/s on average, and its quadrupole couplings missed 83 measured ones of various elements, three of them Sb's, by 10% in the median."}, "notes": ["The parameters are for atoms at rest. Velocities are for the γ ray of 37.13 keV. The coupling is eQVzz, for the ground level's tabulated quadrupole moment Q of −543 mb (Stone, IAEA, INDC(NDS)-0833, 2021). A site's number counts its element's sites in the structure's order.", "The isomer shift is against InSb, from the density at the nucleus by a straight line that is fitted to the measured shifts of 16 sites. In our tests that line put InSb itself at +0.47 mm/s, and not at zero. How well it ranks similar crystals hasn't been tested.", "Spin–orbit coupling is left out, which can move the gradients at and beside Sb. In our tests it moved some heavy elements' by next to nothing, and Bi's in Bi₂Se₃ by over half.", "Where the asymmetry is near 1, the signs and Vzz's axis say little."], "structure": {"cell": {"a": 6.745, "b": 9.169, "c": 9.228, "alpha": 86.59, "beta": 69.65, "gamma": 81.59}, "sites": [["Sr", "1a", 0, 0, 0], ["Sr", "1f", 0.5, 0, 0.5], ["Sr", "2i", 0.0089, 0.6827, 0.6376], ["Sr", "2i", 0.4751, 0.679, 0.1759], ["Sb", "2i", 0.0509, 0.9234, 0.3455], ["Sb", "2i", 0.0628, 0.3317, 0.7638], ["Sb", "2i", 0.2464, 0.6537, 0.9025], ["Sb", "2i", 0.4384, 0.373, 0.4367], ["Sb", "2i", 0.4613, 0.1124, 0.1488]], "relaxed_in": "r²SCAN+rVV10", "starting_structure": "a calculated one from the Alexandria database"}, "values": {"sites": {"Sb1": {"isomer_shift_mm_per_s": -0.88, "quadrupole_coupling_mm_per_s": -17.82, "Vzz_1e21_V_per_m2": 40.6, "asymmetry": 0.61, "Vzz_axis": "towards a neighbouring Sb"}, "Sb2": {"isomer_shift_mm_per_s": -1.27, "quadrupole_coupling_mm_per_s": 16.06, "Vzz_1e21_V_per_m2": -36.6, "asymmetry": 0.77, "Vzz_axis": "at 89° to its shortest bond (to Sb)"}, "Sb3": {"isomer_shift_mm_per_s": -1.03, "quadrupole_coupling_mm_per_s": 18.29, "Vzz_1e21_V_per_m2": -41.7, "asymmetry": 0.57, "Vzz_axis": "at 89° to its shortest bond (to Sb)"}, "Sb4": {"isomer_shift_mm_per_s": -1.34, "quadrupole_coupling_mm_per_s": 16.21, "Vzz_1e21_V_per_m2": -37.0, "asymmetry": 0.58, "Vzz_axis": "at 90° to its shortest bond (to Sb)"}, "Sb5": {"isomer_shift_mm_per_s": -1.66, "quadrupole_coupling_mm_per_s": 20.35, "Vzz_1e21_V_per_m2": -46.4, "asymmetry": 0.88, "Vzz_axis": "at 90° to its shortest bond (to Sb)"}}, "mean_isomer_shift_mm_per_s": -1.24}, "ground_state": {"method": "r²SCAN+rVV10", "program": "dft", "energy_above_hull_meV_per_atom": 76, "magnetic_order": "none"}, "notes_on_the_results": {"notes": ["By Löwdin's projections, Sb1's valence shell holds 1.59 s and 3.58 p electrons, of which the p orbital along the axis of Vzz holds 0.90 electrons, and the two across it 1.34 each on average; Sb3's valence shell holds 1.61 s and 3.49 p electrons, of which the p orbital along the axis of Vzz holds 1.46 electrons, and the two across it 1.01 each on average; Sb5's valence shell holds 1.66 s and 3.48 p electrons, of which the p orbital along the axis of Vzz holds 1.49 electrons, and the two across it 1.00 each on average. These counts move charge from anions to cations, so they compare only between sites with like neighbours, and to about 0.03 electron. In our tests such counts followed large changes of a gradient, but not always those of about 10%. In a few test crystals an s electron was worth about −19 mm/s of shift, and a p electron +1."]}, "run_times": {"this_property": ["r²SCAN+rVV10 single point with electric field gradients, 2 runs (16 atoms): 32 s (210 k-points) and 63 s (420 k-points) on 16 vCPUs (AMD EPYC).", "r²SCAN+rVV10 single point (16 atoms, 210 k-points): 62 s on 16 vCPUs (AMD EPYC).", "Together these used 42 vCPU-minutes."]}}